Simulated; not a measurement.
{"formula": "Sr3NiOs2O9", "space_group": "P-3m1", "property": "relaxed structure and formation energy", "method": {"name": "r²SCAN+U (U = 2.4 eV on Ni)", "program": "dft", "known_error": "On oxides and halides with a U in our tests, it missed measured formation enthalpies by 0.03 eV per atom and volumes by 1% on average. Its competing phases and elements may have used any of our builds. Put on one zero, their energies agreed within 0.13 meV per atom in nine of ten, but about one magnetic run in fifty ended in another state."}, "notes": ["A learned potential took the relaxation's first steps, and DFT finished it. No distortion of lower symmetry was looked for, except any that an order of spins or orbitals brings, so the crystal may be unstable against one.", "The values with spin–orbit coupling rest on a further run, with no atom moved and the spins started along c. All the others leave it out.", "The hull is built from a list of measured and predicted phases of these elements, in the same method. Most of those were relaxed by a learned potential and then loosely by DFT, which in a few left the potential's cell as it was.", "The energies of the metals with a U, and of O₂, F₂ and Cl₂, each have a shift that is fitted to measured formation enthalpies.", "A label such as Sr1 counts that element's sites, in the structure's order.", "The formation energy is relative to fcc Sr (ferromagnetic in r²SCAN, unlike the real metal; the moments lower that metal by about 8 meV per Sr atom), Ni's fitted energy, hcp Os and O₂'s fitted energy.", "Our list of phases has no other structure of this formula, so none was compared.", "Its gap is called direct or indirect in the zone of the magnetic cell, which is twice as large as the crystal's primitive cell and folds its bands.", "With spin–orbit coupling a gap in r²SCAN+U is usually too narrow, so it needn't be nearer the real one than the gap without.", "The magnetic orders were compared without spin–orbit coupling, which is strong on Os, and can change which is lowest.", "r²SCAN+U can choose the wrong magnetic order, or give one to a crystal that really has none."], "caution": "Some of these results are doubtful; see the notes after them.", "values": {"formation_energy_eV_per_atom": -2.172, "energy_above_hull_meV_per_atom": 0, "band_gap_eV": 1.15, "gap_is_direct": true, "least_direct_gap_eV": 1.15, "density_g_per_cm3": 7.62, "volume_Å3_per_atom": 12.28, "magnetic_order": "antiferromagnetic", "kind_of_order_is_decided_in_this_method": true, "net_moment_μB_per_formula_unit": 0.0, "formation_energy_with_spin_orbit_eV_per_atom": -2.174, "band_gap_with_spin_orbit_eV": 0.94, "dimensions_of_bonding": 3, "is_polar": false, "nearest_neighbours_Å": {"Os–O": 1.91, "Ni–O": 2.03, "Sr–O": 2.72}, "neighbours": {"Sr1": "12 O (6 at 2.78 and 6 at 2.79 Å) [SrO₁₂ cuboctahedron]", "Sr2": "12 O (3 at 2.72, 6 at 2.79 and 3 at 2.87 Å) [SrO₁₂ cuboctahedron]", "Ni": "6 O at 2.03 Å [NiO₆ octahedron]", "Os": "6 O (3 at 1.91 and 3 at 1.97 Å) [OsO₆ octahedron]", "O1": "2 Os at 1.97 Å (180° apart) and 4 Sr (2 at 2.79 and 2 at 2.87 Å)", "O2": "1 Os at 1.91 Å, 1 Ni at 2.03 Å (Os–O–Ni 179°) and 4 Sr (1 at 2.72, 1 at 2.78 and 2 at 2.79 Å)"}, "shortest_distances_of_other_pairs_Å": {"Sr–Os": 3.32, "Sr–Ni": 3.38, "Sr–Sr": 3.83, "Ni–Os": 3.94, "Os–Os": 3.95}, "lowest_mixture_of_other_formulas": [{"formula": "Sr2NiOsO6", "space_group": "I4/m", "share_of_atoms": 0.667, "formation_energy_eV_per_atom": -2.163, "structure_is_from": "the Materials Project"}, {"formula": "Sr2Os2O7", "space_group": "Imma", "share_of_atoms": 0.183, "formation_energy_eV_per_atom": -2.081, "structure_is_by_analogy": true}, {"formula": "Sr2OsO5", "space_group": "C2/m", "share_of_atoms": 0.133, "formation_energy_eV_per_atom": -2.374, "structure_is_from": "our own calculations"}, {"formula": "Os", "share_of_atoms": 0.017}], "energy_above_that_mixture_meV_per_atom": -32}, "structure": {"cell": {"a": 5.576, "c": 6.844}, "sites": [["Sr", "1a", 0, 0, 0], ["Sr", "2d", "1/3", "2/3", 0.348], ["Ni", "1b", 0, 0, 0.5], ["Os", "2d", "1/3", "2/3", 0.8331], ["O", "3e", 0.5, 0, 0], ["O", "6i", 0.1708, 0.8292, 0.6729]], "relaxed_in": "r²SCAN+U (U = 2.4 eV on Ni)", "before_relaxation": {"source": "a calculated one from the Alexandria database", "space_group": "P-3m1", "cell": {"a": 5.624, "c": 6.889}, "sites": [["Sr", "1a", 0, 0, 0], ["Sr", "2d", "1/3", "2/3", 0.3561], ["Ni", "1b", 0, 0, 0.5], ["Os", "2d", "1/3", "2/3", 0.8404], ["O", "3e", 0.5, 0, 0], ["O", "6i", 0.1715, 0.8285, 0.6738]]}}, "notes_on_the_results": {"notes": ["Through its 12 O, Sr1 shares faces with 6 Sr, 2 Ni and 6 Os, and corners with 12 Sr. Through its 12 O, Sr2 shares faces with 6 Sr, 3 Ni and 5 Os, and corners with 12 Sr. Through its 6 O, Ni shares faces with 8 Sr, and corners with 6 Os. Through its 6 O, Os shares faces with 8 Sr, and corners with 3 Ni and 3 Os (Os–O–Os 180°).", "The relaxed crystal is itself among the listed phases, one from Alexandria.", "Occupations of the d shells' natural orbitals, out of 1 for each spin, with U = 2.4 eV on Ni: Ni, majority 1.00 × 3, 0.99 × 2 and minority 0.99 × 3, 0.13 × 2.", "Its band edges weren't searched for again with spin–orbit coupling, so its gap with that may be too wide.", "The crystal has moments on Os, which has no U, and in our tests on such compounds the gap in r²SCAN+U was typically a third of HSE06's."]}, "run_times": {"relaxation_and_ground_state": ["The learned potential PET-OMat, first guess at the structure, which DFT may not use (15 atoms): 8 s on 4 vCPUs (AMD EPYC).", "r²SCAN+U single point, 7 runs (15 atoms): from 10 s (100 k-points, light settings) to 28 s (100 k-points, spin-polarised, light settings) on 4 vCPUs (Intel Xeon), summing to 2.5 min.", "r²SCAN+U single point, 9 runs (spin-polarised): from 6 s (30 atoms, 50 k-points, light settings) to 37 s (30 atoms, 72 k-points, light settings) on 16 vCPUs, summing to 2.1 min.", "r²SCAN+U search for the lowest filling of the orbitals (15 atoms, 18 k-points, spin-polarised, light settings): 79 s on 4 vCPUs (Intel Xeon).", "r²SCAN+U relaxation, 4 runs (spin-polarised, 6 steps): from 11 s (15 atoms, 4×4×4 k-mesh) to 20 s (30 atoms, 36 k-points) on 16 vCPUs (AMD EPYC), summing to 60 s.", "r²SCAN+U single point with band energies, 3 runs (30 atoms, spin-polarised): from 8 s (36 k-points, bands at 6 k-points) to 19 s (144 k-points, bands at 16 k-points) on 16 vCPUs (AMD EPYC), summing to 45 s.", "r²SCAN+U+SOC single point with band energies (30 atoms, 36 k-points, bands at 6 k-points): 23 s on 16 vCPUs (AMD EPYC).", "Together these used 84 vCPU-minutes."]}}